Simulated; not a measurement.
{"formula": "CrVSe3", "space_group": "R-3", "property": "orbital make-up of the electronic states", "method": {"name": "r²SCAN, with Löwdin's projections of the states", "program": "our DFT code", "known_error": "In our tests on 61 crystals, our DFT code and VASP agreed within 0.05 eV on a centre and 1 point on a share nine times in ten, but another choice of orbitals often changes a share by 10 to 60% of itself, and typically moves a centre by 0.1 eV, or by 0.3 for an early metal's d and 0.7 for a metal's p."}, "notes": ["Our DFT code projects the states on free atoms' orbitals, made orthogonal by Löwdin's method, and our own script averages over energy, so counts and shares are approximate.", "A shell's centre is the mean energy of the middle 80% of its filled states, over all its element's atoms, and its marks are the means around their 10% and 90% points. Its count includes its share of the bonds, so a formally empty shell has one too.", "Energies are from the Fermi level, and states are counted down to −17 eV. A shell may have gaps between its marks, so its centre is a mean and needn't be a level. Weight in a distant band can pull a mark far out, and the centre too.", "Densities of states are of both spins, and are converged to about 5%, except beside narrow peaks and in dips. Those at the Fermi level are averaged over about 0.1 eV, so beside a steep edge they take in its tail.", "The rest of the states lies in shells that aren't named, such as most elements' outer s, or in no orbital, as between the atoms. Most metals' empty p shells aren't projected on, so their neighbours' counts and shares take in part of that weight.", "These states are calculated without spin–orbit coupling, which would split Se 4p.", "The remaining notes are on the crystal's structure and ground state.", "r²SCAN can give a metal moments that are too large, or that the real one lacks, and can choose the wrong order."], "caution": "The crystal's structure or ground state is in some doubt; see the notes after the results.", "values": {"filled_shells": {"Cr 3d": {"electrons_per_atom": 4.8, "centre_eV": -2.46, "lower_mark_eV": -5.0, "upper_mark_eV": -1.1}, "V 3d": {"electrons_per_atom": 3.7, "centre_eV": -1.88, "lower_mark_eV": -4.8, "upper_mark_eV": -0.3}, "Se 4p": {"electrons_per_atom": 4.6, "centre_eV": -3.2, "lower_mark_eV": -5.2, "upper_mark_eV": -1.2}}, "states_at_the_fermi_level_per_eV_per_atom": 0.17, "mean_states_per_eV_per_atom_in_ranges_from_the_fermi_level": {"−1.5 to 0 eV": 0.61, "−0.3 to 0 eV": 0.51, "0 to 0.3 eV": 0.16, "0 to 1.5 eV": 0.42}, "shares_at_the_fermi_level_percent": {"V 3d": 62, "Se 4p": 27, "Cr 3d": 7, "the rest": 4}, "states_at_the_fermi_level_per_eV_per_atom_of_its_element": {"Cr 3d": 0.059, "V 3d": 0.54, "Se 4p": 0.079}}, "structure": {"cell": {"a": 6.421, "c": 16.946}, "sites": [["Cr", "6c", 0, 0, 0.1578], ["V", "6c", 0, 0, 0.3391], ["Se", "18f", 0.0001, 0.3165, 0.2494]], "relaxed_in": "r²SCAN", "starting_structure": "a calculated one from the Alexandria database"}, "ground_state": {"method": "r²SCAN", "program": "our DFT code", "energy_above_hull_meV_per_atom": 53, "magnetic_order": "ferromagnetic"}, "notes_on_the_results": {"notes": ["Within 1.5 eV of the Fermi level the density of states, per eV and atom and averaged over about 0.1 eV, is highest (0.93) at the lower end of that range. Within 1.5 eV of the Fermi level it is lowest (0.14) at +0.10 eV.", "The remaining notes are on the crystal's structure and ground state.", "The search of magnetic orders also led to another form, with space group P-1 and 20.09 Å³ per atom, which is 3 meV per atom lower.", "Another structure of this formula, one from Alexandria in space group P2_1/m, lies 36 meV per atom below the crystal.", "The V ions lie on a symmetry axis and, by a rough count from the net moment, may have their d level partly filled, and no run started from a Jahn–Teller distortion that alternates from ion to ion. So r²SCAN could have missed a gap that needs such a distortion, or an order of the orbitals or charges.", "The ground state's bands, in r²SCAN, touch or overlap only slightly, and that functional can close a real gap."]}, "run_times": {"this_property": ["Our DFT code, r²SCAN single point with density of states (10 atoms, 7×7×7 k-mesh, 13×13×13 k-mesh for the density of states, spin-polarised): 72 s on 16 vCPUs (AMD EPYC)."]}}